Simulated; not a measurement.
{"formula": "AgCu2CoF8", "space_group": "C2", "property": "Bader charges", "method": {"name": "r²SCAN+U+rVV10 (U = 3 eV on Cu and 2.3 eV on Co), with Bader's analysis of the density", "program": "our DFT code", "known_error": "In our tests on over 100 crystals, our DFT code's and VASP's mean charges of an element differed by 0.01 e in the median, and by about 0.3 e at most, in perchlorates, where our DFT code's match a calculation with all the electrons."}, "notes": ["Sites are numbered by element in the order of the structure's list, and are given only where an element's atoms differ by 0.05 e or more.", "A Bader charge is not an oxidation state: in a salt it's usually smaller, and in an alloy it also counts how the atoms share the space.", "Our own script averages the atoms' charges, and gives any maximum of the density on a bond between two like atoms of a non-metal or metalloid to those atoms.", "The remaining notes are on the crystal's structure and ground state.", "r²SCAN+U+rVV10 can choose the wrong magnetic order, or give one to a crystal that really has none.", "Where Cu is beyond divalent, the gap and the moments can be false: r²SCAN with a U gave both to LaCuO₃, whose films are paramagnetic metals (Wang et al., arXiv:2504.07369, 2025).", "With a U, an order of the d orbitals can distort a crystal far more than it really does."], "caution": "The crystal's structure or ground state is in some doubt; see the notes after the results.", "structure": {"cell": {"a": 6.953, "b": 11.223, "c": 4.999, "beta": 133.05}, "sites": [["Ag", "2a", 0, 0, 0], ["Cu", "2a", 0, 0.4014, 0], ["Cu", "2b", 0, 0.668, 0.5], ["Co", "2b", 0, 0.2508, 0.5], ["F", "4c", 0.1815, 0.5295, 0.9401], ["F", "4c", 0.2172, 0.1436, 0.4693], ["F", "4c", 0.221, 0.379, 0.5044], ["F", "4c", 0.2455, 0.7778, 0.9562]], "relaxed_in": "r²SCAN+U+rVV10 (U = 3 eV on Cu and 2.3 eV on Co)", "starting_structure": "a calculated one from the Alexandria database"}, "values": {"mean_charges_e": {"Ag": 1.28, "Cu": 1.46, "Co": 1.57, "F": -0.72}, "charges_of_unlike_sites_e": {"F1": -0.68, "F2": -0.72, "F3": -0.72, "F4": -0.76}, "mean_basin_volumes_Å3": {"Ag": 14.8, "Cu": 9.0, "Co": 9.2, "F": 12.6}}, "ground_state": {"method": "r²SCAN+U+rVV10", "program": "our DFT code", "energy_above_hull_meV_per_atom": 81, "magnetic_order": "ferrimagnetic"}, "notes_on_the_results": {"notes": ["The remaining notes are on the crystal's structure and ground state.", "The crystal's relaxation began in space group I-4 with 12 atoms in the primitive cell, and didn't keep that symmetry.", "The crystal has moments on Ag, which has no U, and in our tests on such compounds so narrow a gap in r²SCAN+U+rVV10 was typically a seventh of HSE06's."]}, "run_times": {"this_property": ["Our DFT code, r²SCAN+U+rVV10 single point with Bader charges (24 atoms, 144 k-points, spin-polarised): 2.3 min on 16 vCPUs (AMD EPYC)."]}}